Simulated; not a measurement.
{"formula": "ZrNb2Ga4", "space_group": "I4/mmm", "property": "relaxed structure and formation energy", "method": {"name": "r²SCAN", "program": "dft", "known_error": "On alloys and other crystals with few anions or none in our tests, it missed measured formation enthalpies by 0.05 eV per atom and volumes by 1.5% on average. Its competing phases and elements may have used any of our builds. Put on one zero, their energies agreed within 0.13 meV per atom in nine of ten, but about one magnetic run in fifty ended in another state."}, "notes": ["A learned potential took the relaxation's first steps, and DFT finished it. No distortion of lower symmetry was looked for, except any that an order of spins or orbitals brings, so the crystal may be unstable against one.", "The hull is built from a list of measured and predicted phases of these elements, in the same method. Most of those were relaxed by a learned potential and then loosely by DFT, which in a few left the potential's cell as it was.", "In our tests the cohesive energies of 22 transition metals missed by 0.4 eV per atom on average, and a compound carries its elements' errors in proportion.", "The states at the Fermi level are averaged over about 0.1 eV.", "The formation energy is relative to ω-Zr (lower in r²SCAN than its usual form), bcc Nb and α-Ga.", "Our list of phases has no other structure of this formula, so none was compared."], "values": {"formation_energy_eV_per_atom": -0.506, "energy_above_hull_meV_per_atom": 10, "cohesive_energy_eV_per_atom": 4.78, "band_gap_eV": 0.0, "states_at_fermi_level_per_eV_per_atom": 0.21, "unenhanced_sommerfeld_coefficient_mJ_per_K2_per_mol_of_atoms": 0.49, "density_g_per_cm3": 7.73, "volume_Å3_per_atom": 17.07, "magnetic_order": "none", "dimensions_of_bonding": 3, "is_polar": false, "nearest_neighbours_Å": {"Ga–Ga": 2.58, "Nb–Ga": 2.75, "Zr–Ga": 2.83}, "neighbours": {"Zr": "12 Ga (4 at 2.83 and 8 at 3.31 Å) and 8 Nb at 3.57 Å", "Nb": "8 Ga at 2.75 Å, 2 Nb at 2.76 Å and 4 Zr at 3.57 Å", "Ga": "4 Ga (2 at 2.58 and 2 at 2.94 Å), 4 Nb at 2.75 Å and 3 Zr (1 at 2.83 and 2 at 3.31 Å)"}, "lowest_mixture_of_other_formulas": [{"formula": "ZrGa2", "space_group": "Imma", "share_of_atoms": 0.429, "formation_energy_eV_per_atom": -0.642, "structure_is_from": "our own calculations"}, {"formula": "Nb3Ga2", "space_group": "P4/mbm", "share_of_atoms": 0.357, "formation_energy_eV_per_atom": -0.449, "structure_is_from": "the Materials Project"}, {"formula": "NbGa2", "space_group": "Pnma", "share_of_atoms": 0.214, "formation_energy_eV_per_atom": -0.378, "structure_is_by_analogy": true}], "energy_above_that_mixture_meV_per_atom": 10}, "structure": {"cell": {"a": 6.579, "c": 5.52}, "sites": [["Zr", "2a", 0, 0, 0], ["Nb", "4d", 0, 0.5, 0.25], ["Ga", "8h", 0.3041, 0.3041, 0]], "relaxed_in": "r²SCAN", "before_relaxation": {"source": "a calculated one from the Alexandria database", "space_group": "I4/mmm", "cell": {"a": 6.627, "c": 5.564}, "sites": [["Zr", "2a", 0, 0, 0], ["Nb", "4d", 0, 0.5, 0.25], ["Ga", "8h", 0.3025, 0.3025, 0]]}}, "notes_on_the_results": {"notes": ["The ZrGa₂ in the mixture lies 26 meV per atom below a measured form, which is in space group Cmmm (COD 1522709).", "The relaxed crystal is itself among the listed phases, one built by analogy with a form of ZrV₂Ga₄.", "No lower state came from starting with parallel or opposed spins.", "It has no gap, as the valence and conduction bands overlap, by at least 0.63 eV."]}, "run_times": {"relaxation_and_ground_state": ["The learned potential PET-MAD, first guess at the structure, which DFT may not use (7 atoms): 11 s on 4 vCPUs (AMD EPYC).", "r²SCAN single point, 8 runs: from 6 s (7 atoms, 256 k-points, light settings) to 20 s (14 atoms, 128 k-points, spin-polarised, light settings) on 4 vCPUs (AMD EPYC), summing to 83 s.", "r²SCAN single point (14 atoms, 128 k-points, spin-polarised, light settings): 12 s on 16 vCPUs (AMD EPYC).", "r²SCAN relaxation (7 atoms, 7×7×7 k-mesh, 5 steps): 10 s on 4 vCPUs (AMD EPYC).", "r²SCAN single point with band energies, 3 runs (7 atoms, 360 k-points): from 9 s (bands at 163 k-points) to 10 s (bands at 32 k-points) on 4 vCPUs (AMD EPYC), summing to 28 s.", "r²SCAN single point with band energies (7 atoms, 360 k-points, bands at 570 k-points): 12 s on 16 vCPUs (AMD EPYC).", "Together these used 15 vCPU-minutes."]}}